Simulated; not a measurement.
{"formula": "Y3SnN", "space_group": "Cmcm", "property": "relaxed structure and formation energy", "method": {"name": "r²SCAN", "program": "dft", "known_error": "On compounds other than oxides and halides in our tests, it missed measured formation enthalpies by 0.06 eV per atom and volumes by 1.6% on average. Its competing phases and elements may have used any of our builds. Put on one zero, their energies agreed within 0.13 meV per atom in nine of ten, but about one magnetic run in fifty ended in another state."}, "notes": ["A learned potential took the relaxation's first steps, and DFT finished it. No distortion of lower symmetry was looked for, except any that an order of spins or orbitals brings, so the crystal may be unstable against one.", "The values with spin–orbit coupling rest on a further run, with no atom moved and the spins started along c. All the others leave it out.", "The hull is built from a list of measured and predicted phases of these elements, in the same method. Most of those were relaxed by a learned potential and then loosely by DFT, which in a few left the potential's cell as it was.", "In our tests the cohesive energies of 22 transition metals missed by 0.4 eV per atom on average, and a compound carries its elements' errors in proportion.", "The states at the Fermi level are averaged over about 0.1 eV.", "A label such as Y1 counts that element's sites, in the structure's order.", "The formation energy is relative to hcp Y (ferromagnetic in r²SCAN, unlike the real metal; the moments lower that metal by about 40 meV per Y atom), grey Sn and N₂ molecules."], "caution": "Some of these results are doubtful; see the notes after them.", "values": {"formation_energy_eV_per_atom": -1.169, "energy_above_hull_meV_per_atom": 77, "cohesive_energy_eV_per_atom": 5.25, "band_gap_eV": 0.0, "states_at_fermi_level_per_eV_per_atom": 0.55, "unenhanced_sommerfeld_coefficient_mJ_per_K2_per_mol_of_atoms": 1.29, "density_g_per_cm3": 5.85, "volume_Å3_per_atom": 22.66, "magnetic_order": "antiferromagnetic", "kind_of_order_is_decided_in_this_method": true, "net_moment_μB_per_formula_unit": 0.0, "formation_energy_with_spin_orbit_eV_per_atom": -1.17, "band_gap_with_spin_orbit_eV": 0.0, "states_at_fermi_level_with_spin_orbit_per_eV_per_atom": 0.55, "dimensions_of_bonding": 3, "is_polar": false, "nearest_neighbours_Å": {"Y–N": 2.44, "Y–Sn": 3.19}, "neighbours": {"Y1": "2 N at 2.48 Å (155° apart), 3 Sn (2 at 3.19 and 1 at 3.78 Å) and 10 Y (4 at 3.43, 4 at 3.52 and 2 at 3.67 Å)", "Y2": "2 N at 2.44 Å (98° apart), 3 Sn (2 at 3.20 and 1 at 3.24 Å) and 7 Y at 3.21 to 3.67 Å", "Sn": "9 Y (8 at 3.19 to 3.24 and 1 at 3.78 Å) and 2 Sn at 3.67 Å", "N": "6 Y (4 at 2.44 and 2 at 2.48 Å) [NY₆ octahedron, angles 82 to 98°]"}, "lowest_mixture_of_other_formulas": [{"formula": "Y5Sn3", "space_group": "P6_3/mcm", "share_of_atoms": 0.533, "formation_energy_eV_per_atom": -0.866, "structure_is_from": "the Materials Project"}, {"formula": "YN", "space_group": "Fm-3m", "share_of_atoms": 0.4, "formation_energy_eV_per_atom": -1.959, "structure_is_from": "the Materials Project"}, {"formula": "Y", "share_of_atoms": 0.067}], "energy_above_that_mixture_meV_per_atom": 77}, "structure": {"cell": {"a": 3.666, "b": 12.78, "c": 9.675}, "sites": [["Y", "4c", 0, 0.042, 0.25], ["Y", "8f", 0, 0.3785, 0.0419], ["Sn", "4c", 0, 0.7465, 0.25], ["N", "4a", 0, 0, 0]], "relaxed_in": "r²SCAN", "before_relaxation": {"source": "a calculated one from the Alexandria database", "space_group": "Cmcm", "cell": {"a": 3.653, "b": 12.871, "c": 9.755}, "sites": [["Y", "4c", 0, 0.0396, 0.25], ["Y", "8f", 0, 0.3784, 0.0399], ["Sn", "4c", 0, 0.7468, 0.25], ["N", "4a", 0, 0, 0]]}}, "notes_on_the_results": {"notes": ["Another structure of this formula, one built by analogy with a form of Sm₃SnN, in space group Pm-3m, lies 33 meV per atom below the crystal. That structure has a formation energy of −1.202 eV per atom and 22.0 Å³ per atom, and is listed with 5 atoms in its primitive cell. On its own mesh of k-points, that structure's gap is zero in r²SCAN.", "DFT often gives a metal weak moments that the real one lacks, so this one's may not be real."]}, "run_times": {"relaxation_and_ground_state": ["The learned potential PET-MAD, first guess at the structure, which DFT may not use (10 atoms): 13 s on 4 vCPUs (Intel Xeon).", "r²SCAN single point, 9 runs (10 atoms): from 19 s (180 k-points, light settings) to 1.7 min (180 k-points, spin-polarised, light settings) on 4 vCPUs (Intel Xeon), summing to 7.2 min.", "r²SCAN single point, 5 runs (spin-polarised): from 14 s (10 atoms, 432 k-points) to 64 s (20 atoms, 216 k-points) on 16 vCPUs, summing to 2.7 min.", "r²SCAN relaxation, 5 runs: from 11 s (10 atoms, 432 k-points, 4 steps) to 1.9 min (10 atoms, 432 k-points, spin-polarised, 5 steps) on 16 vCPUs, summing to 4.3 min.", "r²SCAN single point with band energies (20 atoms, 216 k-points, bands at 117 k-points, spin-polarised): 51 s on 16 vCPUs (AMD EPYC).", "r²SCAN single point with density of states (20 atoms, 48 k-points, 384-point k-mesh for the density of states, spin-polarised): 47 s on 16 vCPUs (Intel Xeon).", "r²SCAN+SOC single point with density of states (20 atoms, 48 k-points, 384-point k-mesh for the density of states): 3.8 min on 16 vCPUs (Intel Xeon).", "Together these used 3.8 vCPU-hours."]}}